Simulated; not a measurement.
{"material": "amorphous Hf₇₁Ta₁₂Al₁₀Zr₇ oxide", "family": "amorphous high-κ oxides", "design": {"base": "Hf", "second": "Al", "second_percent": 10, "third": "Ta", "third_percent": 12, "fourth": "Zr", "fourth_percent": 7, "nitrogen": 0}, "nominal_atomic_percent": {"Al": 3.32, "Hf": 23.59, "O": 66.78, "Ta": 3.99, "Zr": 2.33}, "method": "One cell of this glass, which learned potentials quenched from the melt and DFT then relaxed. One cell's values scatter about the glass's. Springs kept the hot anions from pairing. So fast a quench leaves more disorder than a real glass has, and the composition may really crystallise or unmix. VASP then calculated the cells in r²SCAN+rVV10 at one k-point, without spin. A cell counts as relaxed if no force is over 0.15 eV/Å. A learned potential proposes how the ions follow a strain or a field, and directions in which it slides are pinned. That can leave one cell's modulus a fifth too high. The moduli are Voigt's averages, an upper bound. Neighbours are counted within 1.32 times the cation's usual distance to its three nearest anions, and their means are over the cations. The mean bond length averages each kind of bond's median. The formation energy is from the elements' crystals and molecules, whose runs had their own cutoff and k-meshes, with no correction. The electrons' responses are plain r²SCAN's. The spectrum is of independent electrons on a finer mesh, with the empty bands raised by HSE06's shift. Tauc's line is fitted where α is 30,000 to 200,000 per cm, and no gap is given where it ends well below the cells' lowest transitions. The index is at 633 nm, from ε∞ in a finite field, with that spectrum's dispersion.", "check_against_measurements": {"summary": "Against measurements on dense films and bulk glasses of oxides and oxynitrides, this method's mean error, and its root-mean-square error in a change, were: density 1% low and 5% (45 cases); Young's modulus 18% low and 21% (29 cases); index 1% high and 3% (34 cases); dielectric constant κ 3% low and 37% (76 cases); Tauc gap 13% low and 23% (31 cases, and 1 with no value). Over amorphous materials of all sorts, they were 1% high and 2% for 50 bond lengths, and 1% high and 13% for 53 coordination numbers. No formation energy or thermal conductivity was compared.", "properties": {"density": {"bar": "met", "least_change_taken_as_resolved": "12%"}, "Young's modulus": {"bar": "missed, with an error in a change of 21% (23% among films), against a bar of 11% and 64% for predicting no change", "least_change_taken_as_resolved": "26%"}, "refractive index": {"bar": "missed, with an error in a change of 4.1% among films, against a bar of 3.5% and 19% for predicting no change", "least_change_taken_as_resolved": "7%"}, "dielectric constant κ": {"bar": "missed, with an error in a change of 37% (45% among films), against a bar of 15% and 90% for predicting no change", "least_change_taken_as_resolved": "57%"}, "Tauc gap": {"bar": "missed, with an error in a change of 23%, against a bar of 9% and 39% for predicting no change", "least_change_taken_as_resolved": "26%"}, "mean bond length": {"bar": "missed, with an error in a change of 2.7% among films, against a bar of 2% and 22% for predicting no change", "least_change_taken_as_resolved": "4%"}, "mean coordination number": {"bar": "missed, with an error in a change of 13% (15% among films), against a bar of 10% and 69% for predicting no change", "least_change_taken_as_resolved": "17%"}}}, "atoms_in_the_cell": {"Al": 4, "Hf": 24, "O": 68, "Ta": 4, "Zr": 2}, "density_g_per_cm3": 8.579, "youngs_modulus_gpa": 150.11, "mean_coordination": 6.235, "mean_bond_length_angstrom": 2.071, "formation_energy_ev_per_atom": -3.582, "static_dielectric_constant": 18.704, "refractive_index": 2.085, "tauc_gap_ev": 5.033, "bulk_modulus_gpa": 127.782, "shear_modulus_gpa": 57.548, "electronic_dielectric_constant": 4.216, "hse06_gap_between_levels_at_gamma_ev": 4.804, "failures": [], "structure_from_the_learned_potential": {"cubic_cell_side_angstrom": 10.751, "positions_angstrom": {"Al": [[0.043, 9.81, 0.446], [4.899, 1.397, 7.972], [8.111, 10.437, 1.397], [2.006, 10.205, 4.619]], "Hf": [[8.283, 1.851, 6.968], [10.374, 7.297, 9.16], [1.14, 4.905, 3.843], [8.416, 4.627, 8.452], [4.644, 9.333, 9.88], [7.411, 6.772, 0.09], [3.284, 4.045, 6.419], [7.1, 2.671, 2.458], [2.559, 8.697, 1.746], [5.914, 10.066, 6.314], [0.605, 2.106, 5.751], [5.033, 4.118, 9.778], [6.383, 4.83, 5.613], [0.794, 1.475, 2.087], [2.387, 9.589, 7.528], [3.861, 7.177, 4.871], [10.389, 7.862, 2.831], [3.88, 2.492, 3.516], [7.28, 5.78, 2.966], [8.543, 9.644, 8.509], [5.665, 7.2, 7.82], [8.625, 10.5, 4.473], [10.111, 4.767, 0.955], [0.917, 3.647, 8.717]], "O": [[10.48, 9.406, 9.523], [10.018, 5.76, 7.677], [1.57, 10.539, 1.056], [8.277, 4.428, 1.729], [3.246, 7.828, 0.005], [7.749, 3.799, 6.629], [2.386, 2.85, 4.872], [6.552, 10.179, 4.369], [3.001, 6.786, 2.705], [4.74, 5.782, 6.443], [7.779, 6.337, 4.85], [1.354, 0.054, 6.26], [8.466, 8.045, 9.736], [5.942, 6.295, 1.473], [5.023, 0.539, 9.514], [4.119, 10.079, 1.107], [2.32, 5.028, 8.051], [7.684, 2.725, 8.84], [9.351, 8.675, 4.487], [4.475, 5.894, 8.889], [4.882, 3.421, 5.216], [9.377, 1.414, 5.331], [7.487, 2.194, 0.589], [0.755, 0.797, 3.93], [1.345, 8.985, 3.388], [9.584, 9.58, 1.845], [7.328, 3.944, 4.001], [8.044, 10.337, 6.446], [2.734, 1.86, 1.918], [2.926, 4.256, 2.877], [4.117, 0.039, 7.04], [3.554, 0.311, 3.976], [10.728, 3.791, 4.872], [2.74, 10.296, 9.381], [6.63, 9.595, 1.769], [9.615, 8.283, 7.386], [0.697, 8.145, 0.972], [4.302, 8.656, 3.36], [6.466, 9.236, 8.099], [4.545, 3.144, 8.051], [6.305, 1.313, 6.924], [7.352, 6.146, 7.41], [1.514, 7.725, 8.4], [2.536, 5.593, 5.219], [5.911, 7.747, 9.951], [5.545, 1.394, 2.853], [0.996, 5.704, 10.062], [6.852, 5.017, 9.83], [5.329, 3.819, 2.309], [0.262, 5.947, 2.269], [3.897, 8.244, 8.27], [0.048, 6.597, 4.612], [9.922, 3.425, 10.035], [9.189, 5.833, 10.167], [8.023, 10.627, 10.378], [5.403, 8.131, 5.96], [2.731, 8.727, 5.635], [3.617, 5.156, 0.251], [1.779, 2.401, 9.972], [1.926, 2.694, 7.244], [10.175, 0.986, 0.567], [10.156, 2.967, 7.446], [5.338, 5.956, 3.884], [8.23, 0.906, 2.781], [8.513, 7.05, 1.946], [4.566, 2.595, 0.078], [0.294, 3.39, 2.084], [9.258, 0.792, 8.422]], "Ta": [[8.8, 1.723, 10.119], [5.209, 10.206, 2.859], [2.699, 6.514, 9.374], [4.201, 5.423, 2.044]], "Zr": [[9.391, 6.881, 5.954], [3.174, 1.197, 10.716]]}}, "structure_relaxed_by_dft": {"cubic_cell_side_angstrom": 10.732, "positions_angstrom": {"Al": [[0.038, 9.808, 0.433], [4.87, 1.392, 7.941], [8.085, 10.426, 1.39], [1.991, 10.172, 4.629]], "Hf": [[8.25, 1.855, 6.94], [10.369, 7.29, 9.173], [1.138, 4.874, 3.81], [8.407, 4.623, 8.439], [4.654, 9.321, 9.862], [7.405, 6.769, 0.093], [3.266, 4.048, 6.399], [7.09, 2.675, 2.446], [2.552, 8.684, 1.736], [5.9, 10.044, 6.299], [0.585, 2.108, 5.741], [5.036, 4.098, 9.767], [6.361, 4.818, 5.595], [0.786, 1.459, 2.094], [2.356, 9.561, 7.543], [3.845, 7.166, 4.863], [10.364, 7.84, 2.824], [3.874, 2.492, 3.513], [7.276, 5.771, 2.965], [8.535, 9.617, 8.473], [5.661, 7.187, 7.802], [8.612, 10.468, 4.458], [10.127, 4.749, 0.941], [0.896, 3.677, 8.684]], "O": [[10.477, 9.414, 9.48], [10.041, 5.722, 7.7], [1.565, 10.516, 1.06], [8.285, 4.426, 1.725], [3.259, 7.819, 0.018], [7.708, 3.805, 6.634], [2.36, 2.847, 4.848], [6.54, 10.145, 4.349], [2.972, 6.768, 2.706], [4.733, 5.777, 6.431], [7.761, 6.318, 4.847], [1.335, 0.054, 6.265], [8.473, 8.043, 9.734], [5.94, 6.286, 1.468], [5.003, 0.552, 9.488], [4.098, 10.078, 1.112], [2.32, 5.038, 8.025], [7.667, 2.725, 8.82], [9.335, 8.639, 4.489], [4.486, 5.869, 8.865], [4.86, 3.419, 5.197], [9.35, 1.407, 5.314], [7.474, 2.181, 0.583], [0.742, 0.772, 3.932], [1.342, 8.958, 3.385], [9.565, 9.573, 1.839], [7.311, 3.935, 3.996], [8.018, 10.306, 6.425], [2.721, 1.848, 1.928], [2.94, 4.244, 2.87], [4.093, 0.029, 7.026], [3.552, 0.291, 3.978], [10.681, 3.788, 4.859], [2.74, 10.275, 9.381], [6.603, 9.581, 1.733], [9.613, 8.252, 7.378], [0.677, 8.13, 0.946], [4.283, 8.628, 3.352], [6.444, 9.222, 8.093], [4.525, 3.139, 8.035], [6.279, 1.312, 6.901], [7.378, 6.165, 7.406], [1.519, 7.708, 8.415], [2.532, 5.578, 5.195], [5.902, 7.718, 9.923], [5.543, 1.395, 2.868], [1.007, 5.67, 10.063], [6.849, 5.009, 9.816], [5.334, 3.82, 2.297], [0.272, 5.942, 2.249], [3.892, 8.218, 8.266], [0.052, 6.567, 4.59], [9.907, 3.416, 10.007], [9.178, 5.829, 10.165], [8.022, 10.603, 10.35], [5.388, 8.117, 5.948], [2.707, 8.699, 5.645], [3.619, 5.151, 0.241], [1.795, 2.437, 9.938], [1.903, 2.711, 7.223], [10.166, 0.987, 0.559], [10.113, 2.967, 7.428], [5.316, 5.944, 3.874], [8.211, 0.904, 2.778], [8.497, 7.052, 1.958], [4.576, 2.59, 0.107], [0.324, 3.389, 2.099], [9.229, 0.79, 8.386]], "Ta": [[8.787, 1.714, 10.084], [5.187, 10.193, 2.852], [2.723, 6.489, 9.375], [4.203, 5.432, 2.049]], "Zr": [[9.389, 6.845, 5.949], [3.164, 1.208, 10.699]]}}, "run_times": ["melt and quench on the learned potential PET-MAD-S 1.6 (with VASP's single points, to correct its pressure), 6 runs (99 to 102 atoms): 4,943 to 7,853 s each on 4 vCPUs (AMD EPYC, Intel Xeon).", "r²SCAN+rVV10 relaxation in VASP, 6 runs (99 to 102 atoms): 320 to 945 s each on 16 vCPUs (AMD EPYC, Intel Xeon).", "r²SCAN response to a field in VASP, 4 runs (99 to 102 atoms): 1,282 to 1,890 s each on 16 vCPUs (AMD EPYC).", "r²SCAN+rVV10 force constants in VASP, 4 runs (99 to 102 atoms): 524 to 730 s each on 16 vCPUs (AMD EPYC, Intel Xeon).", "r²SCAN+rVV10 elastic constants in VASP, 6 runs (99 to 102 atoms): 783 to 1,271 s each on 16 vCPUs (AMD EPYC, Intel Xeon).", "HSE06 levels in VASP, 4 runs (99 to 102 atoms): 215 to 386 s each on 16 vCPUs (AMD EPYC).", "r²SCAN optical spectrum in VASP, 4 runs (99 to 102 atoms): 585 to 739 s each on 16 vCPUs (AMD EPYC, Intel Xeon)."]}